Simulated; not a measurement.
{"formula": "Sm3Au3Bi4", "space_group": "I-43d", "property": "orbital make-up of the electronic states", "method": {"name": "r²SCAN+rVV10, with Löwdin's projections of the states", "program": "our DFT code", "known_error": "In our tests on 61 crystals, our DFT code and VASP agreed within 0.05 eV on a centre and 1 point on a share nine times in ten, but another choice of orbitals often changes a share by 10 to 60% of itself, and typically moves a centre by 0.1 eV, or by 0.3 for an early metal's d and 0.7 for a metal's p."}, "notes": ["Our DFT code projects the states on free atoms' orbitals, made orthogonal by Löwdin's method, and our own script averages over energy, so counts and shares are approximate.", "A shell's centre is the mean energy of the middle 80% of its filled states, over all its element's atoms, and its marks are the means around their 10% and 90% points. Its count includes its share of the bonds, so a formally empty shell has one too.", "Energies are from the valence-band top, and states are counted down to −12 eV, or −17 for Sm 5d, Bi 6s and Bi 6p. A shell may have gaps between its marks, so its centre is a mean and needn't be a level. Weight in a distant band can pull a mark far out, and the centre too.", "The shares of the highest filled and the lowest empty state are means over any states that are degenerate with them. Those within 0.3 eV can differ, since a flatter band nearby can outweigh that state.", "The rest of the states lies in shells that aren't named, such as most elements' outer s, or in no orbital, as between the atoms. Most metals' empty p shells aren't projected on, so their neighbours' counts and shares take in part of that weight.", "The d shell of Sm is wide enough to take in part of the neighbours' states, so its weight in the filled states can be too high.", "These states are calculated without spin–orbit coupling, which would split Au 5d and Bi 6p, and could mix or swap the make-up of the band edges.", "The remaining notes are on the crystal's structure and ground state.", "Sm is calculated as trivalent, with its 4f electrons held in the core, so their moment and levels are left out. Its PAW file is pslibrary's, regenerated with an added f projector that was set by agreement with VASP.", "Sm's empty 4f level may really lie below the conduction band, and narrow the gap.", "The ground state leaves out spin–orbit coupling, which may narrow or close its gap.", "Without spin–orbit coupling, the gap in r²SCAN+rVV10 of a compound of Pb, Bi or Po can be far wider than the real one, as it is in PbTe and Bi₂Te₃."], "caution": "The crystal's structure or ground state is in some doubt; see the notes after the results.", "structure": {"cell": {"a": 10.136}, "sites": [["Sm", "12a", 0.375, 0, 0.25], ["Au", "12b", 0.875, 0, 0.25], ["Bi", "16c", 0.0896, 0.0896, 0.0896]], "relaxed_in": "r²SCAN+rVV10", "starting_structure": "a calculated one from the Materials Project"}, "values": {"filled_shells": {"Sm 5d": {"electrons_per_atom": 2.2, "centre_eV": -2.35, "lower_mark_eV": null, "upper_mark_eV": -0.4}, "Au 5d": {"electrons_per_atom": 9.6, "centre_eV": -4.99, "lower_mark_eV": -5.6, "upper_mark_eV": -3.8}, "Bi 6s": {"electrons_per_atom": 1.7, "centre_eV": -10.87, "lower_mark_eV": -11.8, "upper_mark_eV": -5.9}, "Bi 6p": {"electrons_per_atom": 3.6, "centre_eV": -2.52, "lower_mark_eV": -5.7, "upper_mark_eV": -0.5}}, "shares_within_0.3_eV_of_the_valence_band_top_percent": {"Bi 6p": 55, "Sm 5d": 30, "Au 5d": 5, "Bi 6s": 1, "the rest": 9}, "shares_within_0.3_eV_of_the_conduction_band_bottom_percent": {"Sm 5d": 41, "Bi 6p": 22, "Bi 6s": 7, "Au 5d": 6, "the rest": 23}, "shares_of_the_highest_filled_state_percent": {"Bi 6p": 53, "Sm 5d": 37, "Au 5d": 3, "Bi 6s": 1, "the rest": 7}, "shares_of_the_lowest_empty_state_percent": {"Sm 5d": 34, "Bi 6p": 20, "Bi 6s": 10, "Au 5d": 6, "the rest": 30}}, "ground_state": {"method": "r²SCAN+rVV10", "program": "our DFT code", "energy_above_hull_meV_per_atom": 0, "magnetic_order_without_4f_moments": "none"}, "notes_on_the_results": {"notes": ["Part of Sm 5d lies far down, among the s bands, which pull its lower mark down to −7.4 eV, so that isn't given as a value.", "The remaining notes are on the crystal's structure and ground state.", "A further run in VASP shows that spin–orbit coupling may open, close or invert a gap in the ground state."]}, "run_times": {"this_property": ["Our DFT code, r²SCAN+rVV10 single point with density of states (20 atoms, 4×4×4 k-mesh, 8×8×8 k-mesh for the density of states): 59 s on 16 vCPUs (AMD EPYC)."]}}